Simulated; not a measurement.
{"formula": "SrZnAl", "space_group": "Cmce", "property": "Bader charges", "method": {"name": "r²SCAN, with Bader's analysis of the density", "program": "our DFT code", "known_error": "In our tests on over 100 crystals, our DFT code's and VASP's mean charges of an element differed by 0.01 e in the median, and by about 0.3 e at most, in perchlorates, where our DFT code's match a calculation with all the electrons."}, "notes": ["A Bader charge is not an oxidation state: in a salt it's usually smaller, and in an alloy it also counts how the atoms share the space.", "Our own script averages the atoms' charges, and gives any maximum of the density on a bond between two like atoms of a non-metal or metalloid to those atoms.", "Electrons between the atoms, as in an electride, count as an atom's unless the density has a maximum there."], "structure": {"cell": {"a": 8.61, "b": 9.165, "c": 7.941}, "sites": [["Sr", "8e", 0.25, 0.1243, 0.25], ["Zn", "8f", 0, 0.1245, 0.5836], ["Al", "8f", 0, 0.1258, 0.9161]], "relaxed_in": "r²SCAN", "starting_structure": "a calculated one from the Alexandria database"}, "values": {"mean_charges_e": {"Sr": 1.35, "Zn": -0.9, "Al": -0.44}, "mean_basin_volumes_Å3": {"Sr": 20.6, "Zn": 28.7, "Al": 29.0}}, "ground_state": {"method": "r²SCAN", "program": "our DFT code", "energy_above_hull_meV_per_atom": 46, "magnetic_order": "none"}, "notes_on_the_results": {"notes": ["The remaining notes are on the crystal's structure and ground state.", "Another structure of this formula, one from Alexandria in space group C2/m, lies 30 meV per atom below the crystal."]}, "run_times": {"this_property": ["Our DFT code, r²SCAN single point with Bader charges (12 atoms, 300 k-points): 13 s on 16 vCPUs (Intel Xeon)."]}}